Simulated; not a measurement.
{"fragment": "CH3O", "formula": "CH3O", "covered_by": "(EtCp)*, 2 in the cell, or 1.3 a nm²", "abbreviations": {"EtCp": "ethylcyclopentadienyl, C7H9"}, "face": "Ru(0001)", "about": "Part of a network of reactions for the thermal atomic layer deposition of Ru on itself. The slab was cut from the crystal at rev-vdW-DF2's lattice (a = 2.711, c = 4.276 Å), and is 6.4 Å thick, with its lowest 50% of atoms held. In rev-vdW-DF2's tests of this slab with Cl, CO and an adatom, a finer k-mesh than the energies' moved an energy of adsorption by up to 0.01 eV (0.5%), a wider cell (where the site was the same) by 0.01 eV (0.6%), and more held layers by 0.07 eV (3.3%), where the percentages are of those energies' mean size.", "method": "Plane-wave PAW DFT in our DFT code. rev-vdW-DF2 made the structures and vibrations, from starts that learned potentials proposed, and r²SCAN+rVV10, optB88-vdW and RPBE are single points on those structures. optB88-vdW is close kin to rev-vdW-DF2, so their agreement shows little. RPBE has no dispersion, so it binds large fragments too weakly, to the slab and to each other. A star marks what is adsorbed. Energies are electronic, with no zero-point energy unless they say so. PET-MAD ran with D3 dispersion. The slab is Ru100, with its lowest 50 atoms held, in a cell of 1.59 nm² by 25 Å, with a dipole correction. Its k-mesh is 2×2 shifted for structures and 3×3 shifted for energies, which are extrapolated from a Gaussian smearing of 0.2 eV. Each energy had a search for lower electronic states. rev-vdW-DF2's also tested for a magnet, and the other methods have spin only where it found one. In a bond or a structure the slab's atoms are marked (s) and the layer's (l), and z is from the slab's highest atom under the layer alone. Atoms count as bonded within 1.22 times the sum of their covalent radii plus 0.1 Å, and hollows of different stacking aren't told apart. Wavenumbers are with the slab held still, so by the reduced mass the stretch of a bond to one of its atoms is too low, by up to about half where that atom is much the lighter. The layer is held still too, so the stretch of a heavy atom's bond to one of its light atoms can be several times too low. The layer's copies are spectators, and whatever the equation names is added to them. Every structure has that same count, which stay whole on the slab but are arranged anew, and its energy is taken against the layer alone, as its own search arranged it, which needn't be the lowest way. What is added can squeeze the spectators into the rest of a small cell, which can cost more than on a wide face at this coverage. Only a metal atom that is added, bare or in a complex, may bond to spectators, and not if one of its ligands is their like. Any other bond to one counts as another species, and so as another step. Whether such a layer would form, or last at a process's temperature, isn't tested here.", "the_layer_alone_in_rev-vdW-DF2": {"copies_by_their_bonds": {"C to 1 Ru (×5)": 2}}, "known_errors": ["Against 9 binding energies of H, O and small molecules on Ru, Rh and Ir, derived from measurements, the mean absolute error was 0.33 eV (29% of the mean size) in rev-vdW-DF2, 0.49 (43%) in r²SCAN+rVV10, 0.33 (29%) in optB88-vdW and 0.29 (25%) in RPBE. In rev-vdW-DF2, all of them were too strong. RPBE's error is mostly that of NH₃ and two alkanes, which it binds too weakly or not at all. In rev-vdW-DF2, 7 differences between them of over 0.2 eV (0.61 on average) were 25% off, and 100% had the right sign. So rev-vdW-DF2 missed our pass mark (0.2 eV and 25%, with differences under 50% off and 85% right in sign). Trends between faces are barely tested. No measured case had a halogen, a precursor or a large ligand, or was on Mo or a compound.", "That check is of clean faces. Among spectators only two values were checked, water's binding among O on Ru and CO's barrier to burning among O on Rh (with 0.44 of a layer, against the measured 0.5), and the mean absolute error was 0.18 eV (20% of the mean size) in rev-vdW-DF2, 0.33 (37%) in r²SCAN+rVV10, 0.18 (21%) in optB88-vdW and 0.27 (30%) in RPBE. These are too few for a pass.", "A lower arrangement may exist. A fragment that is no step's reactant has seldom had such a start.", "Of 161 random states and tops on covered faces, a search twice as long from another seed found one lower by over 0.1 eV for 29 (18%), by 1.12 eV at most, and only a higher one for 25. It found one for 1 of the 2 that had none.", "In 14 random cases with no spin in the narrower cells, VASP's r²SCAN+rVV10 gave the saddles' heights over their two ends within 0.008 eV of this program's on average (1.0% of their mean size), and 0.04 eV at worst."], "search": "The learned potential PET-MAD relaxed 73 starts, and then 32 changes to the lowest. Some were set aside, as a spectator broke up (3 starts); it bonded to a spectator (2 starts). Another learned potential relaxed the lowest again. DFT relaxed 4 of the proposed structures.", "reaction": "CH4(g) + H2O(g) → CH3O* + 1.5 H2(g)", "its_energy_eV": {"covered": {"rev-vdW-DF2": 0.46, "r²SCAN+rVV10": 0.45, "optB88-vdW": 0.37, "RPBE": 1.44, "range": "1.07 eV, 157% of their mean size (0.09 eV without RPBE)", "signs": "agree"}, "clean": {"rev-vdW-DF2": 0.34, "r²SCAN+rVV10": 0.32, "optB88-vdW": 0.28, "RPBE": 1.18}}, "rise_from_the_clean_face_eV": {"rev-vdW-DF2": 0.12, "r²SCAN+rVV10": 0.13, "optB88-vdW": 0.09, "RPBE": 0.26, "range": "0.17 eV, 113% of their mean size (0.04 eV without RPBE)", "signs": "agree"}, "in_rev-vdW-DF2": {"bonded": "O to 3 Ru", "bonded_on_the_clean_face": "O to 3 Ru", "bonds_to_the_slab_Å": {"O5–Ru(s)": [2.16, 2.17, 2.27]}, "own_bonds_Å": {"C1–H2": 1.1, "C1–H3": 1.1, "C1–H4": 1.1, "C1–O5": 1.43}, "bader_charge_e": -0.51, "bader_charges_e": {"C1": 0.49, "H2": 0.0, "H3": 0.02, "H4": 0.02, "O5": -1.05}, "work_function_eV": {"the_layer_alone": 4.08, "with_it": 3.87}, "wavenumbers_cm-1": "90 124 162 257 281 312 992 1119 1120 1400 1423 1431 2906 2978 2984", "to_the_nearest_spectators_Å": ["H4–H(l) 2.27", "H2–H(l) 2.41"], "structure_Å": "C1 0.00 0.00 2.87; H2 -0.08 0.97 3.38; H3 1.00 -0.43 3.04; H4 -0.76 -0.69 3.27; O5 -0.21 0.18 1.47; Ru(s) -1.61 1.00 -0.12; Ru(s) -0.28 -1.31 -0.09; Ru(s) 1.05 1.00 -0.10; H(l) -2.88 -0.50 2.47; H(l) 0.75 3.18 3.88"}, "notes": ["Some of the clean face's values are from a cell of another width."], "run_times": ["a search for a fragment's layers with the learned potential PET-MAD (244 atoms): 4,527 s on 16 vCPUs (AMD EPYC).", "anneals by molecular dynamics, and relaxations with a learned potential, and not DFT (132 atoms): 118 s on one shared H100.", "relaxations with a learned potential, and not DFT, 2 runs (132 to 137 atoms): 2 s each on one shared H100.", "rev-vdW-DF2 relaxation of a slab in our DFT code, 8 runs (132 to 137 atoms): 408 to 1,442 s each on 16 vCPUs (AMD EPYC, Intel Xeon).", "rev-vdW-DF2 single point on a slab in our DFT code, with a search for lower electronic states, 4 runs (132 to 137 atoms): 70 to 995 s each on 16 vCPUs (AMD EPYC, Intel Xeon).", "a search for a fragment's poses with the learned potential PET-MAD (105 atoms): 223 s on 16 vCPUs (Intel Xeon).", "a search for a fragment's poses among spectators with the learned potential PET-MAD (137 atoms): 716 s on 16 vCPUs (Intel Xeon).", "r²SCAN+rVV10 single point on a slab in our DFT code, with a search for lower electronic states, 2 runs (132 to 137 atoms): 1,229 to 1,544 s each on 16 vCPUs (Intel Xeon).", "optB88-vdW single point on a slab in our DFT code, with a search for lower electronic states, 2 runs (132 to 137 atoms): 221 to 393 s each on 16 vCPUs (Intel Xeon).", "RPBE single point on a slab in our DFT code, with a search for lower electronic states, 2 runs (132 to 137 atoms): 111 to 130 s each on 16 vCPUs (AMD EPYC, Intel Xeon).", "rev-vdW-DF2 force constants of an adsorbate by finite differences in our DFT code (137 atoms): 1,054 s on 16 vCPUs (AMD EPYC)."]}